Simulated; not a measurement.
{"formula": "Ti7P2S2", "space_group": "Imm2", "property": "orbital make-up of the electronic states", "method": {"name": "r²SCAN, with Löwdin's projections of the states", "program": "our DFT code", "known_error": "In our tests on 61 crystals, our DFT code and VASP agreed within 0.05 eV on a centre and 1 point on a share nine times in ten, but another choice of orbitals often changes a share by 10 to 60% of itself, and typically moves a centre by 0.1 eV, or by 0.3 for an early metal's d and 0.7 for a metal's p."}, "notes": ["Our DFT code projects the states on free atoms' orbitals, made orthogonal by Löwdin's method, and our own script averages over energy, so counts and shares are approximate.", "A shell's centre is the mean energy of the middle 80% of its filled states, over all its element's atoms, and its marks are the means around their 10% and 90% points. Its count includes its share of the bonds, so a formally empty shell has one too.", "Energies are from the Fermi level, and states are counted down to −17 eV. A shell may have gaps between its marks, so its centre is a mean and needn't be a level. Weight in a distant band can pull a mark far out, and the centre too.", "Densities of states are of both spins, and are converged to about 5%, except beside narrow peaks and in dips. Those at the Fermi level are averaged over about 0.1 eV, so beside a steep edge they take in its tail.", "The rest of the states lies in shells that aren't named, such as most elements' outer s, or in no orbital, as between the atoms. Most metals' empty p shells aren't projected on, so their neighbours' counts and shares take in part of that weight."], "caution": "The crystal's structure or ground state is in some doubt; see the notes after the results.", "structure": {"cell": {"a": 3.337, "b": 12.59, "c": 7.675}, "sites": [["Ti", "2a", 0, 0, 0], ["Ti", "4d", 0, 0.1161, 0.405], ["Ti", "4d", 0, 0.3199, 0.628], ["Ti", "4d", 0, 0.3561, 0.2364], ["P", "2a", 0, 0, 0.6675], ["P", "2b", 0, 0.5, 0.7502], ["S", "4d", 0, 0.2389, 0.9271]], "relaxed_in": "r²SCAN", "starting_structure": "a calculated one from the Alexandria database"}, "values": {"filled_shells": {"Ti 3d": {"electrons_per_atom": 3.1, "centre_eV": -1.9, "lower_mark_eV": -6.3, "upper_mark_eV": -0.4}, "P 3p": {"electrons_per_atom": 3.9, "centre_eV": -4.09, "lower_mark_eV": -5.7, "upper_mark_eV": -2.3}, "S 3p": {"electrons_per_atom": 4.5, "centre_eV": -6.3, "lower_mark_eV": -7.4, "upper_mark_eV": -4.7}}, "states_at_the_fermi_level_per_eV_per_atom": 0.54, "mean_states_per_eV_per_atom_in_ranges_from_the_fermi_level": {"−1.5 to 0 eV": 0.85, "−0.3 to 0 eV": 0.59, "0 to 0.3 eV": 0.56, "0 to 1.5 eV": 0.74}, "shares_at_the_fermi_level_percent": {"Ti 3d": 89, "P 3p": 2, "S 3p": 1, "the rest": 8}, "states_at_the_fermi_level_per_eV_per_atom_of_its_element": {"Ti 3d": 0.75, "P 3p": 0.063, "S 3p": 0.035}}, "ground_state": {"method": "r²SCAN", "program": "our DFT code", "energy_above_hull_meV_per_atom": 68, "magnetic_order": "ferromagnetic", "kind_of_order_is_decided_in_this_method": false}, "notes_on_the_results": {"notes": ["Within 1.5 eV of the Fermi level the density of states, per eV and atom and averaged over about 0.1 eV, is highest (1.18) at −1.05 eV. It stays above half of that from −1.78 to −0.12 eV, which reaches beyond those 1.5 eV. Within 1.5 eV of the Fermi level it is lowest (0.37) at +0.35 eV.", "The remaining notes are on the crystal's structure and ground state.", "The magnetic order is undecided, since the lowest states are too close to rank with confidence. DFT often gives a metal weak moments that the real one lacks, so this one's may not be real."]}, "run_times": {"this_property": ["Our DFT code, r²SCAN single point with density of states (11 atoms, 12×12×12 k-mesh, 21×21×21 k-mesh for the density of states, spin-polarised): 6.9 min on 16 vCPUs (AMD EPYC)."]}}